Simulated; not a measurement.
{"formula": "ScPO4", "space_group": "I4_1/amd", "property": "point defect", "of": {"defect": "Zr on Sc's site"}, "method": {"name": "HSE06 supercell at one k-point, with the atoms held where r²SCAN left them after a search in PBEsol, and corrected for its size", "program": "VASP 6.6.1, with our DFT code for the band gap and the permittivities, and pydefect 0.10.1 for the correction"}, "notes": ["Charges from +1 to −1 were calculated, in a supercell of 96 atoms whose images lie 11.0 Å apart. There, at one mean-value k-point, away from Γ, VASP relaxed ten defect structures with PBEsol, and then, with r²SCAN, the best at each charge that the defect held. A relaxation stops, often at its first step in the second functional, once it is predicted to gain under 4 meV more in the first or 8 meV in the second, and that gain is counted. One that runs out of steps may have up to 50 meV left. The size correction (after Kumagai and Oba) uses a static permittivity of 10.2 to 12.7 by axis.", "Only the nearest neighbours are listed, so longer bonds may be left out.", "The remaining notes are on the crystal's structure and ground state.", "The gap in r²SCAN is typically 20 to 30% too narrow, by our tests."], "caution": "Some of these results are doubtful; see the notes after them.", "values": {"host_band_gap_eV": 6.7, "stable_charges": [1, 0], "transition_levels": [{"charges": "+1/0", "above_valence_band_eV": 5.56, "below_conduction_band_eV": 1.13}]}, "structure": {"origin_choice": 2, "cell": {"a": 6.591, "c": 5.793}, "sites": [["Sc", "4a", 0, 0.75, 0.125], ["P", "4b", 0, 0.25, 0.375], ["O", "16h", 0, 0.0698, 0.2065]], "relaxed_in": "r²SCAN", "starting_structure": "a measured one from the Crystallography Open Database"}, "ground_state": {"method": "r²SCAN", "program": "our DFT code", "energy_above_hull_meV_per_atom": 0, "magnetic_order": "none"}, "notes_on_the_results": {"notes": ["VASP then ran HSE06 on two of the defect's structures and on the perfect cell, with the atoms held. Those are the states that were stable in r²SCAN or might become so, with any other spin that lay lowest in PBEsol but that neither of the two could hold, and the hybrid hasn't tested any other charge. The valence-band top is the perfect cell's highest level, moved by r²SCAN's step from its k-point to the true top, and the gap of 6.7 eV is HSE06's by our DFT code.", "As the Fermi level rises through the gap, the defect's charge goes from +1 to 0. (+1/0) lies 5.56 eV above the valence-band top and 1.13 eV below the conduction-band bottom. No negative state was found to be stable in the gap.", "Counting from the valence-band top, the study from r²SCAN's energies, in the same gap, has (+1/0) at 5.55 eV.", "At a charge of +1, it has 8 O at 2.15 to 2.24 Å, where Sc had 8 O at 2.16 to 2.26 Å. At a charge of 0, with one unpaired electron and 94% of the atoms' spin on one Zr, it has 8 O at 2.20 to 2.28 Å, where Sc had 8 O at 2.16 to 2.26 Å.", "Where Zr has a partly filled d or f shell, its levels are less sure, since its structures and spins come from semilocal functionals, and a hybrid too can misplace such a shell. At a charge of −1 the extra electrons spread widely from each of the search's usual starting structures that settled in PBEsol, whose conduction band lies too low. So four distorted starting structures were relaxed again at a k-point where that band lies 0.09 eV higher. None gave a settled structure with those electrons localised in the gap. A DX centre isn't ruled out.", "HSE06 often makes so wide a gap too narrow, by a few tenths of an eV or, in the widest, by over 2 eV, so levels may lie further from one edge or both than is given, and one just inside the true gap may be missed."], "on_the_method": {"known_error": "Twenty donors' levels were 0.13 eV from measured ones on average, but the eight deeper than 0.1 eV were 0.3 off and the worst 1.2."}}, "run_times": {"this_property": ["Our DFT code, r²SCAN single point (12 atoms, 72 k-points): 6 s on 4 vCPUs (Intel Xeon Platinum 8375C).", "Our DFT code, HSE06 single point with band energies (12 atoms, 45 k-points, bands at 3 k-points): 20 s on 16 vCPUs (AMD EPYC).", "Our DFT code, r²SCAN single point with band energies (12 atoms, 192 k-points, bands at 4 k-points): 6 s on 4 vCPUs (AMD EPYC).", "Our DFT code, r²SCAN DFPT Γ-point phonons, permittivity and Born charges with their ground state (12 atoms, 72 k-points, further k-points of its own for the field's response): 12 s on 16 vCPUs (Intel Xeon).", "pydefect, finite-size charge corrections, 11 runs: 2 to 4 s each on 4 vCPUs (AMD EPYC), summing to 35 s.", "Its runs, timed or not, include those on the perfect crystal, and the semilocal search for the defect's structures."]}}